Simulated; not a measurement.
{"formula": "LiB3O5", "space_group": "Pna2_1", "property": "relaxed structure and ground state", "method": {"name": "vdW-DF-cx", "program": "VASP 6.6.1", "in_general": "The crystal is relaxed with density functional theory in VASP, a plane-wave PAW code, using vdW-DF-cx, a nonlocal van der Waals functional, with spin. DFT starts from a learned potential's guess (PET-MAD or PET-OMat) where that lies near the starting structure, and from the starting structure too where the guess goes far. A few collinear magnetic orders are tried wherever a moment survives, and the relaxation keeps the starting symmetry unless such an order lowers it. All this is at 0 K, for perfectly ordered crystals, without zero-point energy, spin–orbit coupling or a Hubbard U. VASP gives the energies, forces and stresses, and our own optimiser moves the atoms and the cell, with the stress corrected for the finite cutoff."}, "values": {"volume_Å3_per_atom": 8.99, "density_g_per_cm3": 2.45, "formation_energy_eV_per_atom": -2.484, "band_gap_eV": 6.49, "least_direct_gap_eV": 6.49, "magnetic_order": "none"}, "structure": {"cell": {"a": 8.415, "b": 7.393, "c": 5.202}, "sites": [["Li", "4a", 0.0836, 0.0679, 0], ["B", "4a", 0.0087, 0.6636, 0.1405], ["B", "4a", 0.1569, 0.7484, 0.7623], ["B", "4a", 0.1956, 0.4428, 0.9445], ["O", "4a", 0.0577, 0.7981, 0.9665], ["O", "4a", 0.0857, 0.5026, 0.1468], ["O", "4a", 0.1179, 0.2946, 0.7962], ["O", "4a", 0.1588, 0.8747, 0.5676], ["O", "4a", 0.2407, 0.5904, 0.762]], "relaxed_in": "vdW-DF-cx", "starting_structure": "a measured one from the Crystallography Open Database", "before_relaxation": {"space_group": "Pna2_1", "cell": {"a": 8.444, "b": 7.378, "c": 5.142}, "sites": [["Li", "4a", 0.0872, 0.0667, 0], ["B", "4a", 0.0097, 0.6643, 0.1448], ["B", "4a", 0.1571, 0.7485, 0.7651], ["B", "4a", 0.1943, 0.4432, 0.9481], ["O", "4a", 0.0581, 0.7978, 0.9694], ["O", "4a", 0.0865, 0.5044, 0.152], ["O", "4a", 0.1161, 0.2954, 0.8008], ["O", "4a", 0.1613, 0.8748, 0.5707], ["O", "4a", 0.2388, 0.5903, 0.7646]]}}, "measured": ["Measured at 293 K: a = 8.444 Å, b = 7.378 Å and c = 5.142 Å (Acta Crystallographica B, 1997; COD 2101954). The relaxed volume is 1.0% larger. In the measured cell, the relaxed fractional coordinates put every atom within 0.04 Å of its measured place."], "notes_on_the_results": {"notes": ["Relaxed LiB₃O₅: space group Pna2_1, 36 atoms in the primitive cell, 8.99 Å³ per atom, 2.45 g/cm³", "Neighbours: Li has 5 O (4 at 2.00 to 2.11 and 1 at 2.74 Å) [1 more O at 2.88 Å]. B1 and B2 have 3 O at 1.36 to 1.41 Å. B3 has 4 O (2 at 1.47, 1 at 1.49 and 1 at 1.50 Å). O1, O3 and O5 have 2 B at 1.36 to 1.50 Å (119 to 120° apart) and 1 Li at 2.00 to 2.02 Å. O2 has 2 B at 1.36 and 1.47 Å (123° apart). O4 has 2 B at 1.38 and 1.47 Å (124° apart) and 2 Li at 2.11 and 2.74 Å. The shortest Li–B distance is 2.74 Å and Li–Li 3.12 Å.", "Formation energy: −2.484 eV per atom, from bcc Li (space group Im-3m), α-rhombohedral B (space group R-3m) and O₂ molecules.", "Magnetism: no moments survive from a start with parallel spins.", "Band gap (vdW-DF-cx): 6.49 eV, direct, at Γ."]}, "run_times": {"this_calculation": ["The learned potential PET-MAD, first guess at the structure, which DFT may not use (36 atoms): 16 s on 4 vCPUs (Intel Xeon).", "VASP, vdW-DF-cx single point, 2 runs (36 atoms): 96 s (60 k-points) and 1.7 min (16 k-points, spin-polarised, light settings) on 32 vCPUs.", "The learned potential PET-OMat, finite-difference Hessian to precondition DFT's relaxation (36 atoms): 14 s on 4 vCPUs (AMD EPYC).", "VASP, vdW-DF-cx relaxation (36 atoms, 16 k-points, 3 steps): 3.1 min on 32 vCPUs (Intel Xeon).", "VASP, vdW-DF-cx single point with band energies (36 atoms, 45 k-points, bands at 94 k-points): 3.2 min on 32 vCPUs (AMD EPYC).", "Together these used 5.2 vCPU-hours."]}}